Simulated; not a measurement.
{"series": "Permittivity and gap: perovskite BaTiO₃ with 1 Zn for Ti in 8 formula units, made neutral, in the lowest arrangement found, stress-free", "what_changes": "what makes it neutral", "about": "These values are gathered from the members' own records, and the series may have further members that aren't given here. A pair of members is compared in the methods that have both. The methods disagree on it if two put it in opposite orders, each by more than any stated margin, and it's otherwise too close to tell if one is within that margin. Signs are counted likewise. A percentage is null where the mean size is within the margin. Agreement between methods doesn't show that they're right.", "quantities": [{"quantity": "1000 over the mean static permittivity", "methods_and_checks": ["DFT in VASP at 0 K, in small ordered cells, from structures that the learned potential PET-MAD proposed. Each functional has its own relaxations. A ferroelectric cell's permittivity is that of one frozen domain. So a dopant or strain that makes it more polar can lower it here, and yet raise it at room temperature, by bringing the Curie point nearer. No such permittivity has a check against measurements. Of the checks against measurements that bear on such cells, r²SCAN+rVV10 passed 2 and missed 3, as the members' records say. It missed the check of changes with doping and alloying. A doped cell is one arrangement in one shape of cell, either of which can decide the sign of a change."], "members": [{"member": "1 O vacancy", "note": "By formal charges, its ions' shifts give a polarisation in µC/cm² of 13.4 in r²SCAN+rVV10, 12.7 in PBEsol and 7.7 in the LDA. Its own record lists a doubt.", "r²SCAN+rVV10": 14.9, "PBEsol": 12.7, "LDA": 7.2}, {"member": "2 La for Ba", "note": "As the cell repeats, its added La and Zn atoms form endless rows of sites under 4 Å apart. By formal charges, its ions' shifts give a polarisation in µC/cm² of 19.8 in r²SCAN+rVV10, 21.2 in PBEsol and 16.9 in the LDA. Its own record lists a doubt.", "r²SCAN+rVV10": 7.9, "PBEsol": 6.6, "LDA": 4.4}, {"member": "2 Nb for Ti", "note": "As the cell repeats, its added Zn and Nb atoms form endless sheets of sites under 4 Å apart. By formal charges, its ions' shifts give a polarisation in µC/cm² of 17.6 in r²SCAN+rVV10, 17.3 in PBEsol and 12.7 in the LDA. Its own record lists a doubt.", "r²SCAN+rVV10": 14.6, "PBEsol": 13.6, "LDA": 11.1}, {"member": "2 Ta for Ti", "note": "As the cell repeats, its added Zn and Ta atoms form endless sheets of sites under 4 Å apart. By formal charges, its ions' shifts give a polarisation in µC/cm² of 15.3 in r²SCAN+rVV10, 15.2 in PBEsol and 11.5 in the LDA. Its own record lists a doubt.", "r²SCAN+rVV10": 16.0, "PBEsol": 14.6, "LDA": 13.6}], "agreement": {"margin": 0.4, "all methods": {"on_each_member's_sign": {"agree": 4, "disagree": 0}, "on_each_pair's_order": {"agree": 5, "disagree": 0, "too_close_to_tell": 1}}, "PBEsol against r²SCAN+rVV10": {"on_each_member's_sign": {"agree": 4, "disagree": 0}, "on_each_pair's_order": {"agree": 5, "disagree": 0, "too_close_to_tell": 1}, "mean_difference": -1.48, "mean_absolute_difference_as_percent_of_the_mean_size": 11.0, "mean_absolute_difference_in_changes_between_members_as_percent_of_their_mean_size": 15.0}, "LDA against r²SCAN+rVV10": {"on_each_member's_sign": {"agree": 4, "disagree": 0}, "on_each_pair's_order": {"agree": 5, "disagree": 0, "too_close_to_tell": 1}, "mean_difference": -4.28, "mean_absolute_difference_as_percent_of_the_mean_size": 32.0, "mean_absolute_difference_in_changes_between_members_as_percent_of_their_mean_size": 64.6}}}, {"quantity": "the permittivity between fields of ±1 MV/cm along the most polarisable axis", "methods_and_checks": ["DFT in VASP at 0 K, in small ordered cells, from structures that the learned potential PET-MAD proposed. Each functional has its own relaxations. Of the checks against measurements that bear on such cells, r²SCAN+rVV10 passed none and missed 1, as the members' records say. A doped cell is one arrangement in one shape of cell, either of which can decide the sign of a change."], "members": [{"member": "1 O vacancy", "note": "The field switches it in every functional. Its own record lists a doubt.", "r²SCAN+rVV10": 186.0, "PBEsol": 187.0, "LDA": 159.0}, {"member": "2 La for Ba", "note": "As the cell repeats, its added La and Zn atoms form endless rows of sites under 4 Å apart. The field switches it in r²SCAN+rVV10 and PBEsol. Its own record lists a doubt.", "r²SCAN+rVV10": 186.0, "PBEsol": 188.0, "LDA": 171.0}, {"member": "2 Nb for Ti", "note": "As the cell repeats, its added Zn and Nb atoms form endless sheets of sites under 4 Å apart. Its own record lists a doubt.", "r²SCAN+rVV10": 103.0, "PBEsol": 104.0, "LDA": 87.2}, {"member": "2 Ta for Ti", "note": "As the cell repeats, its added Zn and Ta atoms form endless sheets of sites under 4 Å apart. Its own record lists a doubt.", "r²SCAN+rVV10": 67.9, "PBEsol": 72.2, "LDA": 63.9}], "agreement": {"margin": 5.1, "all methods": {"on_each_member's_sign": {"agree": 4, "disagree": 0}, "on_each_pair's_order": {"agree": 5, "disagree": 0, "too_close_to_tell": 1}}, "PBEsol against r²SCAN+rVV10": {"on_each_member's_sign": {"agree": 4, "disagree": 0}, "on_each_pair's_order": {"agree": 5, "disagree": 0, "too_close_to_tell": 1}, "mean_difference": 2.07, "mean_absolute_difference_as_percent_of_the_mean_size": 1.5, "mean_absolute_difference_in_changes_between_members_as_percent_of_their_mean_size": 2.5}, "LDA against r²SCAN+rVV10": {"on_each_member's_sign": {"agree": 4, "disagree": 0}, "on_each_pair's_order": {"agree": 5, "disagree": 0, "too_close_to_tell": 1}, "mean_difference": -15.5, "mean_absolute_difference_as_percent_of_the_mean_size": 11.4, "mean_absolute_difference_in_changes_between_members_as_percent_of_their_mean_size": 16.0}}}, {"quantity": "the gap, in eV", "methods_and_checks": ["DFT in VASP at 0 K, in small ordered cells, from structures that the learned potential PET-MAD proposed. Each functional has its own relaxations, but for the hybrids and any G₀W₀, which are on the r²SCAN+rVV10 structures. Of the checks against measurements that bear on such cells, HSE06 passed 1 and missed none, as the members' records say. A doped cell is one arrangement in one shape of cell, either of which can decide the sign of a change."], "members": [{"member": "1 O vacancy", "note": "Its own record lists a doubt.", "r²SCAN+rVV10": 2.24, "PBEsol": 1.84, "LDA": 1.55, "HSE06": 3.4, "dielectric-dependent hybrid": 3.46}, {"member": "2 La for Ba", "note": "As the cell repeats, its added La and Zn atoms form endless rows of sites under 4 Å apart. Its own record lists a doubt.", "r²SCAN+rVV10": 2.3, "PBEsol": 1.93, "LDA": 1.64, "HSE06": 3.52, "dielectric-dependent hybrid": 3.5}, {"member": "2 Nb for Ti", "note": "As the cell repeats, its added Zn and Nb atoms form endless sheets of sites under 4 Å apart. Its own record lists a doubt.", "r²SCAN+rVV10": 2.22, "PBEsol": 1.8, "LDA": 1.51, "HSE06": 3.42, "dielectric-dependent hybrid": 3.5}, {"member": "2 Ta for Ti", "note": "As the cell repeats, its added Zn and Ta atoms form endless sheets of sites under 4 Å apart. Its own record lists a doubt.", "r²SCAN+rVV10": 2.25, "PBEsol": 1.84, "LDA": 1.57, "HSE06": 3.48, "dielectric-dependent hybrid": 3.57}], "agreement": {"margin": 0.02, "all methods": {"on_each_member's_sign": {"agree": 4, "disagree": 0}, "on_each_pair's_order": {"agree": 2, "disagree": 2, "too_close_to_tell": 2}}, "PBEsol against r²SCAN+rVV10": {"on_each_member's_sign": {"agree": 4, "disagree": 0}, "on_each_pair's_order": {"agree": 4, "disagree": 0, "too_close_to_tell": 2}, "mean_difference": -0.4, "mean_absolute_difference_as_percent_of_the_mean_size": 17.8, "mean_absolute_difference_in_changes_between_members_as_percent_of_their_mean_size": 64.0}, "LDA against r²SCAN+rVV10": {"on_each_member's_sign": {"agree": 4, "disagree": 0}, "on_each_pair's_order": {"agree": 4, "disagree": 0, "too_close_to_tell": 2}, "mean_difference": -0.685, "mean_absolute_difference_as_percent_of_the_mean_size": 30.4, "mean_absolute_difference_in_changes_between_members_as_percent_of_their_mean_size": 64.0}, "HSE06 against r²SCAN+rVV10": {"on_each_member's_sign": {"agree": 4, "disagree": 0}, "on_each_pair's_order": {"agree": 4, "disagree": 0, "too_close_to_tell": 2}, "mean_difference": 1.2, "mean_absolute_difference_as_percent_of_the_mean_size": 53.4, "mean_absolute_difference_in_changes_between_members_as_percent_of_their_mean_size": 92.0}, "dielectric-dependent hybrid against r²SCAN+rVV10": {"on_each_member's_sign": {"agree": 4, "disagree": 0}, "on_each_pair's_order": {"agree": 2, "disagree": 1, "too_close_to_tell": 3}, "mean_difference": 1.25, "mean_absolute_difference_as_percent_of_the_mean_size": 55.7, "mean_absolute_difference_in_changes_between_members_as_percent_of_their_mean_size": 168.0}}}]}